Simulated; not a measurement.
{"formula": "C10H16ClN2S4Sb", "space_group": "P-1", "property": "refractive index and optical absorption", "method": {"name": "r²SCAN+rVV10 by independent particles, moved to HSE06's gap, without excitons, local fields, phonons or spin–orbit coupling", "program": "dft", "known_error": "In our tests on three crystals of molecules or rare-gas atoms the refractive index was 6 to 9% too high, partly because their relaxed cells are denser than the measured ones."}, "notes": ["Local fields, which are strong in a molecule or a molecular ion, would lower the index most along its bonds, and can halve the birefringence. If p, d or f levels of Sb form a band edge, spin–orbit coupling mixes them, which can brighten a weak or forbidden transition, though not one that parity forbids, and can shrink the spread between polarisations.", "The onsets rest on HSE06's gap, which is too narrow in such crystals, and leave out excitons, which lower a real edge and so take back much of that error, or reverse it. In our two tests, that gap lay 0.3 and 0.4 eV above the measured edge of absorption.", "Coordinates of k are in the reciprocal axes of the conventional cell.", "The remaining notes are on the crystal's structure and ground state.", "In a crystal of molecules, the gap in r²SCAN+rVV10 was typically 35 to 45% narrower than by G₀W₀ in our tests."], "values": {"refractive_index_at_long_wavelengths": 1.97, "electronic_permittivity": 3.89, "refractive_index_at_589_nm": 2.05, "refractive_index_at_589_nm_by_polarisation": {"at 37° from a": 1.96, "at 20° from c": 2.04, "at 42° from b": 2.16}, "birefringence_at_long_wavelengths": 0.166, "birefringence_at_589_nm": 0.202, "abbe_number": 16, "onset_of_direct_absorption_at_1_per_μm_eV": 3.65, "onset_above_band_gap_eV": 0.07, "onset_of_direct_absorption_at_10_per_μm_eV": 3.82, "direct_absorption_at_589_nm_per_μm": 0, "efficiency_of_an_ideal_solar_cell_0.5_μm_thick_by_direct_absorption_percent": 0.7}, "structure": {"cell": {"a": 6.221, "b": 10.263, "c": 13.105, "alpha": 111.06, "beta": 91.19, "gamma": 102.71}, "sites": [["N", "2i", 0.1199, 0.2443, 0.0772], ["N", "2i", 0.3429, 0.87, 0.5733], ["H", "2i", -0.0044, 0.8408, 0.5605], ["H", "2i", 0.0462, 0.8952, 0.7412], ["H", "2i", 0.0625, 0.3838, 0.5971], ["H", "2i", 0.049, 0.4389, 0.1752], ["H", "2i", 0.0921, 0.039, 0.0839], ["H", "2i", 0.13, 0.905, 0.4636], ["H", "2i", 0.1496, 0.6684, 0.9407], ["H", "2i", 0.126, 0.2823, 0.3048], ["H", "2i", 0.189, 0.6764, 0.3552], ["H", "2i", 0.2345, 0.6793, 0.7413], ["H", "2i", 0.1455, 0.5934, 0.5571], ["H", "2i", 0.2925, 0.8409, 0.8587], ["H", "2i", 0.2943, 0.5235, 0.4438], ["H", "2i", 0.3306, 0.1717, 0.1606], ["H", "2i", 0.4307, 0.25, 0.5035], ["H", "2i", 0.4871, 0.2526, 0.3715], ["Sb", "2i", 0.4623, 0.6931, 0.1709], ["C", "2i", 0.0413, 0.6713, 0.8754], ["C", "2i", 0.0199, 0.1957, 0.2349], ["C", "2i", 0.1097, 0.6767, 0.429], ["C", "2i", 0.1282, 0.8314, 0.5066], ["C", "2i", 0.1606, 0.75, 0.8064], ["C", "2i", 0.1538, 0.1524, 0.1375], ["C", "2i", 0.2351, 0.2558, 0.9966], ["C", "2i", 0.2421, 0.6187, 0.495], ["C", "2i", 0.4327, 0.0002, 0.6468], ["C", "2i", 0.4398, 0.7453, 0.5513], ["S", "2i", 0.2065, 0.3761, 0.9352], ["S", "2i", 0.2755, 0.1278, 0.6696], ["S", "2i", 0.3133, 0.9546, 0.2826], ["S", "2i", 0.4177, 0.1498, 0.9476], ["Cl", "2i", 0.4711, 0.494, 0.7422]], "relaxed_in": "r²SCAN+rVV10", "starting_structure": "a measured one from the Crystallography Open Database"}, "ground_state": {"method": "r²SCAN+rVV10", "program": "dft", "energy_above_hull_meV_per_atom": 138, "magnetic_order": "none"}, "notes_on_the_results": {"notes": ["Every transition is moved up by 0.69 eV, which makes the least direct gap 3.63 eV, as in HSE06. The band gap in HSE06 is 3.58 eV, and without phonons nothing is absorbed between the two.", "The transition across r²SCAN+rVV10's least direct gap, at the zone-boundary point k = (0, 0, 0.5), is forbidden or nearly so: its Kane energy 2|p|²/m is under 0.01 eV. The first transition at that point whose mean Kane energy is 1 eV or more lies 0.61 eV higher.", "Some polarisation reaches 1 per μm at 3.63 eV, and at 3.89 eV all of them do, a spread of 0.26 eV. The first polarisation lies at 43° from a and the last at 34° from b, 76° apart.", "Up to 11 eV, the mean ε₂, smoothed by 0.1 eV, has peaks of 5.2 at 5.2 eV and 2.6 at 6.9 eV.", "The remaining notes are on the crystal's structure and ground state.", "Its volume ends 5% smaller than in the measured structure from which it began. The calculation leaves out thermal and zero-point expansion."]}, "run_times": {"this_property": ["HSE06 single point with band energies (68 atoms, 12 k-points, bands at 7 k-points): 50 s on 32 vCPUs (Intel Xeon).", "r²SCAN+rVV10 single point with independent-particle optics (68 atoms, 30 k-points, 287 bands, k·p interpolation between the k-points): 53 s on 16 vCPUs (AMD EPYC).", "r²SCAN+rVV10 single point with independent-particle optics (68 atoms, 30 k-points, 1 k-point for the optics, 98 empty bands): 35 s on 16 vCPUs (AMD EPYC).", "Together these used 50 vCPU-minutes."]}}